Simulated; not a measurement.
{"formula": "Ba2CaWO6", "space_group": "C2/m", "property": "elastic stiffness", "method": {"name": "r²SCAN, from the stresses under small strains with the atoms relaxed, at 0 K", "program": "dft", "known_error": "In our tests of r²SCAN on semiconductors and insulators without moments, the bulk modulus was typically 6% from the measured one (167 crystals), and the shear modulus 4%, mostly too high (57)."}, "notes": ["The values leave out spin–orbit coupling.", "The remaining notes are on the crystal's structure and ground state.", "In a wide-gap oxide of Ti, V, Nb, Ta, Mo or W, the gap in r²SCAN is typically 0 to 15% below the measured edge of absorption, by our tests."], "caution": "Some of these results are doubtful; see the notes after them.", "structure": {"cell": {"a": 10.282, "b": 5.933, "c": 5.962, "beta": 125.35}, "sites": [["Ba", "4i", 0.2498, 0, 0.7487], ["Ca", "2a", 0, 0, 0], ["W", "2d", 0, 0.5, 0.5], ["O", "4i", 0.272, 0, 0.2342], ["O", "8j", 0.0195, 0.2708, 0.2922]], "relaxed_in": "r²SCAN", "starting_structure": "a calculated one from the Materials Project"}, "values": {"bulk_modulus_GPa": null, "shear_modulus_GPa": null, "young_modulus_GPa": null, "poisson_ratio": null, "elastically_stable": null, "elastic_constants_GPa": null, "density_g_per_cm3": 6.66}, "ground_state": {"method": "r²SCAN", "program": "dft", "energy_above_hull_meV_per_atom": 0, "magnetic_order": "none"}, "notes_on_the_results": {"notes": ["A strain of about 1% moves atoms by up to 0.28 Å, too far for the stresses to be taken as linear in it, so there are no reliable elastic constants. The crystal is very soft along that motion, or unstable. Atoms of the site O2, counting that element's sites in the structure's order, move furthest, one of them roughly along [112], under the strain ε₅ = +1.5%, ε₆ = −1.5% (x along a and y in the plane of a and b).", "A linear fit to the stresses all the same gives, in GPa, C₁₁ = 218, C₁₂ = 73.7, C₁₃ = 84.0, C₂₂ = 202, C₂₃ = 90.7, C₃₃ = 205, C₄₄ = 44.9, C₅₅ = 47.2, C₆₆ = 53.3, C₁₅ = 4.1, C₂₅ = −7.5, C₃₅ = 0.5, C₄₆ = −1.7 (atoms relaxed under strains of about 1%, x along a and y in the plane of a and b). Hill's mean of those gives a bulk modulus of 125 GPa and a shear modulus of 53.4 GPa. These numbers may be far off, and don't count as results."]}, "run_times": {"this_property": ["r²SCAN relaxation in a fixed cell for the elastic constants, 8 runs (10 atoms, 5×5×5 k-mesh): from 8 s (3 steps) to 25 s (9 steps) on 16 vCPUs (AMD EPYC), summing to 2.0 min."]}}